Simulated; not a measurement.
{"formula": "La4Rh2Pd5", "space_group": "P2/m", "property": "relaxed structure and formation energy", "method": {"name": "r²SCAN", "program": "dft", "known_error": "On alloys and other crystals with few anions or none in our tests, it missed measured formation enthalpies by 0.05 eV per atom and volumes by 1.5% on average. Its competing phases and elements may have used any of our builds. Put on one zero, their energies agreed within 0.13 meV per atom in nine of ten, but about one magnetic run in fifty ended in another state."}, "notes": ["A learned potential took the relaxation's first steps, and DFT finished it. No distortion of lower symmetry was looked for, except any that an order of spins or orbitals brings, so the crystal may be unstable against one.", "The hull is built from a list of measured and predicted phases of these elements, in the same method. Most of those were relaxed by a learned potential and then loosely by DFT, which in a few left the potential's cell as it was.", "In our tests the cohesive energies of 22 transition metals missed by 0.4 eV per atom on average, and a compound carries its elements' errors in proportion.", "The states at the Fermi level are averaged over about 0.1 eV.", "A label such as La1 counts that element's sites, in the structure's order.", "The formation energy is relative to double hcp La, fcc Rh and fcc Pd (ferromagnetic in r²SCAN, unlike the real metal; the moments lower that metal by about 10 meV per Pd atom).", "Our list of phases has no other structure of this formula, so none was compared."], "structure": {"cell": {"a": 7.19, "b": 4.016, "c": 8.383, "beta": 95.42}, "sites": [["La", "2m", 0.2603, 0, 0.6003], ["La", "2m", 0.2668, 0, 0.1301], ["Rh", "2n", 0.4051, 0.5, 0.3533], ["Pd", "1b", 0, 0.5, 0], ["Pd", "2n", 0.017, 0.5, 0.3281], ["Pd", "2n", 0.3412, 0.5, 0.8736]], "relaxed_in": "r²SCAN", "before_relaxation": {"source": "a calculated one from the Alexandria database", "space_group": "P2/m", "cell": {"a": 7.218, "b": 4.035, "c": 8.436, "beta": 95.31}, "sites": [["La", "2m", 0.2611, 0, 0.5989], ["La", "2m", 0.2669, 0, 0.1288], ["Rh", "2n", 0.4047, 0.5, 0.3541], ["Pd", "1b", 0, 0.5, 0], ["Pd", "2n", 0.0165, 0.5, 0.3285], ["Pd", "2n", 0.3423, 0.5, 0.8732]]}}, "values": {"formation_energy_eV_per_atom": -0.797, "energy_above_hull_meV_per_atom": 42, "cohesive_energy_eV_per_atom": 5.08, "band_gap_eV": 0.0, "states_at_fermi_level_per_eV_per_atom": 0.34, "unenhanced_sommerfeld_coefficient_mJ_per_K2_per_mol_of_atoms": 0.8, "density_g_per_cm3": 8.91, "volume_Å3_per_atom": 21.9, "magnetic_order": "none", "dimensions_of_bonding": 3, "is_polar": false, "nearest_neighbours_Å": {"Rh–Rh": 2.7, "Pd–Pd": 2.74, "Rh–Pd": 2.76, "La–Rh": 2.86, "La–Pd": 2.92}, "neighbours": {"La1": "6 Pd (2 at 2.93, 2 at 3.06 and 2 at 3.40 Å), 4 Rh at 3.13 Å and 6 La at 3.90 to 4.02 Å", "La2": "2 Rh at 2.86 Å, 8 Pd at 2.92 to 3.46 Å and 4 La (1 at 3.90, 1 at 3.95 and 2 at 4.02 Å)", "Rh": "1 Rh at 2.70 Å, 2 Pd at 2.76 and 2.78 Å and 6 La (2 at 2.86 and 4 at 3.13 Å)", "Pd1": "4 Pd (2 at 2.74 and 2 at 2.76 Å) and 4 La at 2.92 Å", "Pd2": "3 Pd (1 at 2.74, 1 at 2.92 and 1 at 2.94 Å), 1 Rh at 2.78 Å and 6 La (2 at 2.93, 2 at 3.25 and 2 at 3.40 Å)", "Pd3": "1 Rh at 2.76 Å, 3 Pd (1 at 2.76, 1 at 2.94 and 1 at 2.97 Å) and 6 La (2 at 3.03, 2 at 3.06 and 2 at 3.46 Å)"}, "lowest_mixture_of_other_formulas": [{"formula": "La3Pd5", "space_group": "Fdd2", "share_of_atoms": 0.727, "formation_energy_eV_per_atom": -0.879, "structure_is_by_analogy": true}, {"formula": "LaRh2", "space_group": "Fd-3m", "share_of_atoms": 0.273, "formation_energy_eV_per_atom": -0.731, "structure_is_from": "the Materials Project"}], "energy_above_that_mixture_meV_per_atom": 42}, "notes_on_the_results": {"notes": ["No lower state came from starting with parallel or opposed spins."]}, "run_times": {"relaxation_and_ground_state": ["The learned potential PET-MAD, first guess at the structure, which DFT may not use (11 atoms): 34 s on 4 vCPUs (AMD EPYC).", "r²SCAN single point, 4 runs (11 atoms): from 20 s (40 k-points, spin-polarised) to 23 s (144 k-points, light settings) on 4 vCPUs (AMD EPYC), summing to 84 s.", "r²SCAN single point, 9 runs: from 13 s (11 atoms, 140 k-points, spin-polarised, light settings) to 25 s (22 atoms, 72 k-points, spin-polarised, light settings) on 16 vCPUs (AMD EPYC), summing to 2.8 min.", "r²SCAN relaxation (11 atoms, 168 k-points, 6 steps): 18 s on 16 vCPUs (AMD EPYC).", "r²SCAN single point with band energies (11 atoms, 192 k-points, bands at 261 k-points): 21 s on 16 vCPUs (AMD EPYC).", "Together these used 63 vCPU-minutes."]}}